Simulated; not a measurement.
{"formula": "Sr3HoRhO6", "space_group": "R-3c", "property": "Raman spectrum", "method": {"name": "harmonic modes at Γ, from force constants, Born charges and Raman tensors by perturbation theory in r²SCAN, with Placzek's formula for a powder's areas at 532 nm and 300 K, off resonance", "program": "Our DFT code, with our own scripts for the modes, their symmetries and their areas", "known_error": "In our tests on 40 insulators, half of 110 measured Raman lines were met within 1.4%, and nine in ten within 7%; the line of largest area was the one that is measured strongest in 8 of 10 crystals (whose spectra we took from memory), and no efficiency was set against a measured one."}, "notes": ["Strongest means of largest area. Widths aren't calculated, and a narrow line may stand taller.", "Only a few kinds of bond are examined in naming a mode's motion, so it may also stretch others.", "Our tests of these vibrations against measurement had no crystal with a partly filled 4f shell in the core.", "The remaining notes are on the crystal's structure and ground state.", "Ho is calculated as trivalent, with its 4f electrons held in the core, so their moment and levels are left out. Its PAW file is pslibrary's, regenerated with an added f projector that was set by agreement with VASP.", "The gap in r²SCAN is usually too narrow, but the 4f levels that are left out, above all Pr's and Tb's, can really lie inside a wide gap, and make the real one narrower still."], "caution": "Some of these results are doubtful; see the notes after them.", "structure": {"cell": {"a": 9.77, "c": 11.289}, "sites": [["Sr", "18e", 0.3694, 0, 0.25], ["Ho", "6a", 0, 0, 0.25], ["Rh", "6b", 0, 0, 0], ["O", "36f", 0.022, 0.1782, 0.387]], "relaxed_in": "r²SCAN", "starting_structure": "a calculated one from the Materials Project"}, "values": {"lines_allowed_by_symmetry": 14, "strongest_line_cm-1": 521, "strongest_line_percent_of_area": 22, "strongest_line_efficiency_1e-9_per_cm_per_sr": 87, "total_efficiency_1e-9_per_cm_per_sr": 390, "lines": [{"frequency_cm-1": 96, "symmetry": "Eg", "area_percent_of_strongest": 10, "kinetic_energy_and_motion": "Ho 63%, Sr 28%"}, {"frequency_cm-1": 119, "symmetry": "Eg", "area_percent_of_strongest": 11, "kinetic_energy_and_motion": "Sr 90%"}, {"frequency_cm-1": 122, "symmetry": "A1g", "area_percent_of_strongest": 10, "kinetic_energy_and_motion": "Sr 99%"}, {"frequency_cm-1": 154, "symmetry": "Eg", "area_percent_of_strongest": 50, "kinetic_energy_and_motion": "Sr 94%"}, {"frequency_cm-1": 201, "symmetry": "Eg", "area_percent_of_strongest": 2, "kinetic_energy_and_motion": "Sr 86%"}, {"frequency_cm-1": 218, "symmetry": "A1g", "area_percent_of_strongest": 2, "kinetic_energy_and_motion": "O 100%"}, {"frequency_cm-1": 262, "symmetry": "Eg", "area_percent_of_strongest": 58, "kinetic_energy_and_motion": "O 96%"}, {"frequency_cm-1": 317, "symmetry": "Eg", "area_percent_of_strongest": "<1", "kinetic_energy_and_motion": "O 91%"}, {"frequency_cm-1": 370, "symmetry": "Eg", "area_percent_of_strongest": 19, "kinetic_energy_and_motion": "O 95%"}, {"frequency_cm-1": 387, "symmetry": "Eg", "area_percent_of_strongest": 13, "kinetic_energy_and_motion": "O 99%"}, {"frequency_cm-1": 487, "symmetry": "A1g", "area_percent_of_strongest": 9, "kinetic_energy_and_motion": "O 100%"}, {"frequency_cm-1": 521, "symmetry": "Eg", "area_percent_of_strongest": 100, "kinetic_energy_and_motion": "O 100%; stretches Rh–O"}, {"frequency_cm-1": 540, "symmetry": "Eg", "area_percent_of_strongest": 91, "kinetic_energy_and_motion": "O 99%; stretches Rh–O"}, {"frequency_cm-1": 584, "symmetry": "A1g", "area_percent_of_strongest": 76, "kinetic_energy_and_motion": "O 100%; stretches Rh–O"}], "optical_modes_by_where_symmetry_allows_them": {"Raman": "4A1g + 10Eg", "infrared": "6A2u + 11Eu", "neither Raman nor infrared": "5A1u + 6A2g"}, "mean_electronic_permittivity": 4.43}, "ground_state": {"method": "r²SCAN", "program": "our DFT code", "energy_above_hull_meV_per_atom": 0, "magnetic_order_without_4f_moments": "none"}, "notes_on_the_results": {"notes": ["The line at 540 cm⁻¹ is 91% as strong as the strongest, so a small error could make them change places.", "With a least direct gap of only 2.71 eV in r²SCAN, the Raman strengths are rough, and in our test a gap of 1.2 eV gave ZnO the wrong strongest line. They grow fast as a gap narrows, so any error in the gap shows in them, and a laser of 2.33 eV that is near the real gap, or above it, gives other strengths, by resonance.", "A separate calculation of its harmonic spectrum, by frozen waves, found no imaginary mode at its own wavevectors."]}, "run_times": {"this_property": ["Our DFT code, r²SCAN DFPT Γ-point phonons, permittivity and Born charges with their ground state (22 atoms, 54 k-points, 96-point k-mesh for the field's response in a reduced basis): 7.8 min on 16 vCPUs (AMD EPYC).", "Our DFT code, r²SCAN DFPT Raman tensors and χ⁽²⁾ with their ground state (22 atoms, 4×4×4 k-mesh, 4×4×4 k-mesh for the field's response in a reduced basis): 14 min on 16 vCPUs (Intel Xeon).", "Together these used 5.7 vCPU-hours."]}}